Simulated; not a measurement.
{"formula": "ScGe", "space_group": "Pnma", "property": "plasma frequency and Fermi velocity", "method": {"name": "r²SCAN", "program": "The DFT code and BoltzTraP2 26.3.1", "known_error": "In our tests on 28 metals, its plasma frequencies missed the measured ones by 13% in the median and were mostly too high, most of all in the magnets Fe and FeSn, at 1.7 and 2.6 times the measured."}, "notes": ["BoltzTraP2 interpolated the bands from 240 irreducible k-points. The sums over the Fermi surface are at 300 K, without spin–orbit coupling. The plasma frequency is Drude's, unscreened. All electrons are taken to have one mean free path λ, which isn't calculated. Correlations that make electrons heavier are left out."], "values": {"plasma_frequency_eV": 3.74, "rms_fermi_velocity_1e5_m_per_s": 4.94, "resistivity_times_mean_free_path_1e-16_ohm_m2": 17.6, "lowest_plasma_frequency_eV": 2.08, "highest_plasma_frequency_eV": 5.5, "resistivity_times_mean_free_path_along_best_axis_1e-16_ohm_m2": 8.14, "resistivity_times_mean_free_path_along_worst_axis_1e-16_ohm_m2": 53.6}, "structure": {"cell": {"a": 7.479, "b": 3.753, "c": 5.427}, "sites": [["Sc", "4c", 0.1807, 0.25, 0.1219], ["Ge", "4c", 0.0443, 0.25, 0.6509]], "relaxed_in": "r²SCAN", "starting_structure": "a calculated one from the Alexandria database"}, "ground_state": {"method": "r²SCAN", "program": "dft", "energy_above_hull_meV_per_atom": 13, "magnetic_order": "none"}, "notes_on_the_results": {"notes": ["The plasma frequency is 5.50 eV along b, 2.69 along c and 2.08 along a, with a root mean square of 3.74. On their own k-mesh, these sums have 0.42 states per eV and atom at the Fermi level.", "The resistivity times λ is 8.14 × 10⁻¹⁶ Ω m² along b, 34.5 along c and 53.6 along a, with a harmonic mean of 17.6.", "The remaining notes are on the crystal's structure and ground state.", "The crystal lies 13 meV per atom above another structure of this formula, one from the Materials Project in space group Cmcm."]}, "run_times": {"this_property": ["r²SCAN single point with band energies (8 atoms, 320 k-points, bands at 96 k-points): 18 s on 4 vCPUs (AMD EPYC).", "r²SCAN single point with band energies, 2 runs (8 atoms, 320 k-points): 9 s (bands at 240 k-points) and 12 s (bands at 320 k-points) on 16 vCPUs (AMD EPYC).", "BoltzTraP2, band interpolation and Boltzmann transport, 2 runs (8 atoms, 5 bands): 4 s (96 irreducible k-points) and 4 s (240 irreducible k-points) on 4 vCPUs (AMD EPYC).", "Together these used 7.3 vCPU-minutes."]}}